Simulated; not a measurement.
{"formula": "RbCoNbS3", "space_group": "P2_1/m", "property": "orbital make-up of the electronic states", "method": {"name": "r²SCAN, with Löwdin's projections of the states", "program": "our DFT code", "known_error": "In our tests on 61 crystals, our DFT code and VASP agreed within 0.05 eV on a centre and 1 point on a share nine times in ten, but another choice of orbitals often changes a share by 10 to 60% of itself, and typically moves a centre by 0.1 eV, or by 0.3 for an early metal's d and 0.7 for a metal's p."}, "notes": ["Our DFT code projects the states on free atoms' orbitals, made orthogonal by Löwdin's method, and our own script averages over energy, so counts and shares are approximate.", "A shell's centre is the mean energy of the middle 80% of its filled states, over all its element's atoms, and its marks are the means around their 10% and 90% points. Its count includes its share of the bonds, so a formally empty shell has one too.", "Energies are from the Fermi level, and states are counted down to −12 eV, or −17 for Rb 4p, Nb 4d and S 3p. A shell may have gaps between its marks, so its centre is a mean and needn't be a level. Weight in a distant band can pull a mark far out, and the centre too.", "Densities of states are of both spins, and are converged to about 5%, except beside narrow peaks and in dips. Those at the Fermi level are averaged over about 0.1 eV, so beside a steep edge they take in its tail.", "The empty d shell of Rb isn't projected on, though those of Ca, Sr and Ba are. So the other atoms' figures take in part of that weight, and can read up to about a fifth higher than they would beside one of those three.", "The rest of the states lies in shells that aren't named, such as most elements' outer s, or in no orbital, as between the atoms. Most metals' empty p shells aren't projected on, so their neighbours' counts and shares take in part of that weight.", "These states are calculated without spin–orbit coupling, which would split Rb 4p.", "The remaining notes are on the crystal's structure and ground state.", "r²SCAN can give a metal moments that are too large, or that the real one lacks, and can choose the wrong order.", "r²SCAN puts the magnetic metals Cr, Fe and Co too low in energy beside many of their compounds, so this crystal's energy above the hull may be too high."], "caution": "The crystal's structure or ground state is in some doubt; see the notes after the results.", "values": {"filled_shells": {"Rb 4p": {"electrons_per_atom": 6.0, "centre_eV": -11.99, "lower_mark_eV": -12.5, "upper_mark_eV": -11.8}, "Co 3d": {"electrons_per_atom": 7.7, "centre_eV": -2.36, "lower_mark_eV": -4.9, "upper_mark_eV": -0.7}, "Nb 4d": {"electrons_per_atom": 4.0, "centre_eV": null, "lower_mark_eV": null, "upper_mark_eV": -0.8}, "S 3p": {"electrons_per_atom": 4.7, "centre_eV": -4.04, "lower_mark_eV": -5.8, "upper_mark_eV": -1.7}}, "states_at_the_fermi_level_per_eV_per_atom": 0.08, "mean_states_per_eV_per_atom_in_ranges_from_the_fermi_level": {"−1.5 to 0 eV": 0.54, "−0.3 to 0 eV": 0.3, "0 to 0.3 eV": 0.045, "0 to 1.5 eV": 0.45}, "shares_at_the_fermi_level_percent": {"Co 3d": 43, "Nb 4d": 41, "S 3p": 11, "the rest": 5}, "states_at_the_fermi_level_per_eV_per_atom_of_its_element": {"Co 3d": 0.21, "Nb 4d": 0.2, "S 3p": 0.017}}, "structure": {"cell": {"a": 8.702, "b": 3.56, "c": 9.372, "beta": 116.22}, "sites": [["Rb", "2e", 0.2387, 0.25, 0.2554], ["Co", "2e", 0.0856, 0.25, 0.6074], ["Nb", "2e", 0.6984, 0.25, 0.1711], ["S", "2e", 0.1192, 0.25, 0.858], ["S", "2e", 0.5261, 0.25, 0.8624], ["S", "2e", 0.7902, 0.25, 0.4549]], "relaxed_in": "r²SCAN", "starting_structure": "a calculated one from the Alexandria database"}, "ground_state": {"method": "r²SCAN", "program": "our DFT code", "energy_above_hull_meV_per_atom": 30, "magnetic_order": "antiferromagnetic"}, "notes_on_the_results": {"notes": ["Part of Nb 4d lies far down, among the s bands, which pull its lower mark down to −9.4 eV, and can pull its centre too, which comes out at −3.72 eV, so neither is given as a value.", "Within 1.5 eV of the Fermi level the density of states, per eV and atom and averaged over about 0.1 eV, is highest (1.19) at the upper end of that range. Within 1.5 eV of the Fermi level it is lowest (0.053) at +0.15 eV.", "The remaining notes are on the crystal's structure and ground state.", "The ground state's bands, in r²SCAN, touch or overlap only slightly, and that functional can close a real gap."]}, "run_times": {"this_property": ["Our DFT code, r²SCAN single point with density of states (24 atoms, 120 k-points, 576-point k-mesh for the density of states, spin-polarised): 6.2 min on 16 vCPUs (Intel Xeon)."]}}